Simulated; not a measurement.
{"formula": "NaTl5Br6", "space_group": "C2/m", "property": "relaxed structure and formation energy", "method": {"name": "r²SCAN+rVV10", "program": "our DFT code"}, "notes": ["A learned potential took the relaxation's first steps, and DFT finished it. No distortion of lower symmetry was looked for, except any that an order of spins or orbitals brings, so the crystal may be unstable against one.", "The values with spin–orbit coupling rest on a further run, with no atom moved. All the others leave it out. In our tests on six compounds, our DFT code and VASP differed by 0.01 eV per atom on average in the coupling's effect on the formation energy.", "The hull is built from a list of measured and predicted phases of these elements, in the same method. Most of those were relaxed by a learned potential and then loosely by DFT, which in a few left the potential's cell as it was.", "Without spin–orbit coupling, which lowers free atoms of Tl, Pb, Bi and Po, the cohesive energy is too high.", "A label such as Tl1 counts that element's sites, in the structure's order.", "The formation energy is relative to bcc Na, hcp Tl and solid Br₂.", "Our list of phases has no other structure of this formula, so none was compared.", "Without spin–orbit coupling, the gap in r²SCAN+rVV10 of a halide of Tl or Pb is typically about 10% too narrow.", "With spin–orbit coupling a gap in r²SCAN+rVV10 is usually too narrow, so it needn't be nearer the real one than the gap without."], "values": {"formation_energy_eV_per_atom": -1.061, "energy_above_hull_meV_per_atom": 35, "cohesive_energy_eV_per_atom": 2.88, "band_gap_eV": 2.63, "gap_is_direct": false, "least_direct_gap_eV": 2.67, "density_g_per_cm3": 6.2, "volume_Å3_per_atom": 34.02, "magnetic_order": "none", "formation_energy_with_spin_orbit_eV_per_atom": -0.99, "band_gap_with_spin_orbit_eV": 2.39, "least_direct_gap_with_spin_orbit_eV": 2.43, "dimensions_of_bonding": 3, "is_polar": false, "nearest_neighbours_Å": {"Na–Br": 2.97, "Tl–Br": 3.23}, "neighbours": {"Na": "6 Br (4 at 2.97 and 2 at 3.10 Å) [NaBr₆ octahedron]", "Tl1": "6 Br (4 at 3.28 and 2 at 3.40 Å) [TlBr₆ octahedron, angles 79 to 101°]", "Tl2": "6 Br (2 at 3.26, 2 at 3.27 and 2 at 3.31 Å) [TlBr₆ octahedron, angles 81 to 97°]", "Tl3": "6 Br (2 at 3.23, 2 at 3.26 and 2 at 3.42 Å) [TlBr₆ octahedron, angles 82 to 95°]", "Br1": "1 Na at 3.10 Å and 5 Tl (2 at 3.23, 2 at 3.31 and 1 at 3.40 Å)", "Br2": "1 Na at 2.97 Å and 5 Tl at 3.26 to 3.42 Å"}, "lowest_mixture_of_other_formulas": [{"formula": "TlBr", "space_group": "Pm-3m", "share_of_atoms": 0.833, "formation_energy_eV_per_atom": -0.954, "structure_is_from": "the Materials Project"}, {"formula": "NaBr", "space_group": "Fm-3m", "share_of_atoms": 0.167, "formation_energy_eV_per_atom": -1.8, "structure_is_from": "the Materials Project"}], "energy_above_that_mixture_meV_per_atom": 35}, "structure": {"cell": {"a": 8.046, "b": 13.568, "c": 7.907, "beta": 108.93}, "sites": [["Na", "2a", 0, 0, 0], ["Tl", "2d", 0, 0.5, 0.5], ["Tl", "4g", 0, 0.3375, 0], ["Tl", "4h", 0, 0.176, 0.5], ["Br", "4i", 0.223, 0, 0.7452], ["Br", "8j", 0.2273, 0.154, 0.2284]], "relaxed_in": "r²SCAN+rVV10", "before_relaxation": {"source": "a calculated one from the Alexandria database", "space_group": "C2/m", "cell": {"a": 8.153, "b": 14.037, "c": 8.104, "beta": 109.47}, "sites": [["Na", "2a", 0, 0, 0], ["Tl", "2d", 0, 0.5, 0.5], ["Tl", "4g", 0, 0.3337, 0], ["Tl", "4h", 0, 0.1688, 0.5], ["Br", "4i", 0.2297, 0, 0.7531], ["Br", "8j", 0.2318, 0.155, 0.2333]]}}, "notes_on_the_results": {"notes": ["Through its 6 Br, Na shares edges with 12 Tl, and corners with 6 Tl. Through their 6 Br, Tl1 and Tl3 each share edges with 2 Na and 10 Tl, and corners with 2 Na and 4 Tl (Tl–Br–Tl 170 to 172°). Through its 6 Br, Tl2 shares edges with 3 Na and 9 Tl, and corners with 6 Tl (Tl–Br–Tl 170 to 172°).", "The relaxed crystal is itself among the listed phases, one from Alexandria.", "No moments survive from a start with parallel spins.", "The band gap is indirect, from the zone-boundary point k = (0, 1, 0) to Γ. The least direct gap lies at the zone-boundary point k = (0.5, 0.5, −0.5). Here k is in the reciprocal axes of the conventional cell."], "on_the_method": {"known_error": "On compounds with a large volume per atom in our tests, it missed measured formation enthalpies by 0.06 eV per atom and volumes by 1.7% on average. Its competing phases and elements may have used any of our builds. Put on one zero, their energies agreed within 0.13 meV per atom in nine of ten, but about one magnetic run in fifty ended in another state."}}, "run_times": {"relaxation_and_ground_state": ["The learned potential PET-MAD, first guess at the structure, which DFT may not use (12 atoms): 15 s on 4 vCPUs (Intel Xeon).", "Our DFT code, r²SCAN+rVV10 single point, 2 runs (12 atoms, 3×3×3 k-mesh): 11 s and 15 s (spin-polarised) on 4 vCPUs (Intel Xeon).", "Our DFT code, r²SCAN+rVV10 relaxation, 2 runs (12 atoms): 4 s (96 k-points, 2 steps) and 8 s (3×3×3 k-mesh, 7 steps) on 16 vCPUs (AMD EPYC).", "Our DFT code, r²SCAN+rVV10 single point with band energies, 2 runs (12 atoms, 3×3×3 k-mesh): 4 s (bands at 45 k-points) and 14 s (bands at 80 k-points) on 16 vCPUs.", "Our DFT code, r²SCAN+rVV10+SOC single point with band energies, 2 runs (12 atoms, 3×3×3 k-mesh): 5 s (bands at 9 k-points) and 17 s (with a search for the band edges over many further k-points) on 16 vCPUs.", "Together these used 17 vCPU-minutes."]}}